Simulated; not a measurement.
{"formula": "CoCrCl6", "space_group": "C2", "property": "effective masses", "method": {"name": "r²SCAN+U+rVV10 without spin–orbit coupling or phonons, as the bare bands' conductivity masses, averaged over each edge's carriers at 300 K", "program": "The DFT code and BoltzTraP2 26.3.1"}, "notes": ["The layers lie in the ab plane.", "A carrier's mass is the harmonic mean over directions.", "The distance to the next band is the least at one k-point, among the states within 0.1 eV of the edge.", "The masses are averaged over magnetic domains.", "A density-of-states mass is that of one band with both spins which would hold as many carriers.", "The moments are held in their order, which a real crystal may have lost at 300 K. Another order, even of nearly the same energy, can halve or double a heavy mass.", "These masses can depend strongly on the U, and with the same U two codes differed by a quarter in one of our tests. Real carriers in such a crystal may hop as small polarons, which are left out.", "Coordinates of k are in the reciprocal axes of the conventional cell.", "The remaining notes are on the crystal's structure and ground state.", "In our tests on five chlorides and bromides, the gap in r²SCAN with a U was up to 1.5 eV too narrow.", "r²SCAN+U+rVV10 can choose the wrong magnetic order, or give one to a crystal that really has none."], "caution": "Some of these results are doubtful; see the notes after them.", "structure": {"cell": {"a": 5.866, "b": 10.159, "c": 6.026, "beta": 108.22}, "sites": [["Co", "2a", 0, 0, 0], ["Cr", "2a", 0, 0.3332, 0], ["Cl", "4c", 0.2187, 0.1617, 0.2301], ["Cl", "4c", 0.2425, 0.9923, 0.7729], ["Cl", "4c", 0.2426, 0.8461, 0.2285]], "relaxed_in": "r²SCAN+U+rVV10 (U = 2.3 eV on Co and 1 eV on Cr)", "starting_structure": "a calculated one from the Open Quantum Materials Database"}, "values": {"electron_mass_mₑ": 5.4, "electron_masses_by_direction_mₑ": {"at 7° from [101]": 2.7, "along b": 6.9, "at 9° from [10−1]": 23}, "electron_mass_within_layers_mₑ": 7.8, "electron_density_of_states_mass_mₑ": 5.1, "effective_density_of_conduction_states_at_300_K_per_cm3": 2.9e+20, "conduction_bottom_at": "zone-boundary point k = (0, 1, 0.5)", "distance_to_the_next_conduction_band_of_its_spin_eV": 0.04, "distance_to_the_conduction_bottom_of_the_other_spin_eV": 0.11, "hole_mass_mₑ": 5.7, "hole_masses_by_direction_mₑ": {"at 2° from the normal to the ab plane": 4.0, "along b": 4.9, "at 2° from a": 15}, "hole_mass_within_layers_mₑ": 7.4, "hole_density_of_states_mass_mₑ": 3.8, "effective_density_of_valence_states_at_300_K_per_cm3": 1.8e+20, "valence_top_at": "zone-boundary point k = (0, 1, 0)", "distance_to_the_next_valence_band_of_its_spin_eV": 0.08, "distance_to_the_valence_top_of_the_other_spin_eV": 0.26}, "ground_state": {"method": "r²SCAN+U+rVV10", "program": "dft", "energy_above_hull_meV_per_atom": 46, "magnetic_order": "ferromagnetic", "kind_of_order_is_decided_in_this_method": false}, "notes_on_the_results": {"notes": ["The remaining notes are on the crystal's structure and ground state.", "The magnetic order is undecided, since the lowest states are too close to rank with confidence.", "The gap depends on the order: in r²SCAN+U+rVV10 and on the same k-points, another state, with opposed spins and no net moment, has a gap that is 0.15 eV wider."], "on_the_method": {"known_error": "We have no test on magnets or on bands as narrow as its electrons' and holes', whose masses depend strongly on the functional and the U, and whose real carriers often hop as small polarons."}}, "run_times": {"this_property": ["r²SCAN+U+rVV10 single point with band energies, 4 runs (8 atoms, 384 k-points, spin-polarised): from 34 s to 58 s (both of those: bands at 320 k-points) on 16 vCPUs, summing to 3.4 min.", "BoltzTraP2, band interpolation and Boltzmann transport (8 atoms, 9 bands, 421 irreducible k-points): 9 s on 4 vCPUs (AMD EPYC).", "Together these used 55 vCPU-minutes."]}}